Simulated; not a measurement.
{"material": "amorphous Hf₀.₆Ta₀.₄O₂.₂ on GaN", "family": "amorphous insulators on GaN and silicon carbide", "design": {"channel": "GaN", "host": "Hf", "guest": "Ta", "share": 0.4, "nitrogen": 0}, "what": "one periodic stack of partly crystallised Hf₀.₆Ta₀.₄O₂.₂ and GaN(0001), with two interfaces", "formula": "Ga120Hf18Ta12H18N120O75", "method": "Quenched from the melt with the learned potential PET-MAD, and partly relaxed in r²SCAN with the channel's inner planes held. The barriers use this stack's line-up, HSE06 edges for the channel, and dielectric-dependent PBE0 edges for the vibrating glass. The channel is two mirrored halves, whose backs are capped with hydrogen and face each other across a gap.", "check_against_measurements": {"summary": "Barriers for holes were compared with 18 photoemission values from three groups, mostly of simple oxides on GaN. A change of insulator within one group's values was 0.63 eV off, against 1.03 eV for predicting no change, but among the metal oxides alone it was hardly better than predicting no change. Barriers for electrons failed the same check (1.6 eV off, no better than no change), and oxynitrides, the interface's own dipole and the other properties are unchecked.", "properties": {"barrier for holes": {"bar": "missed, with an error in a change of 0.63 eV, where 0.5 was allowed and predicting no change gives 1.03", "least_change_taken_as_resolved": "0.65 eV"}}, "failed": {"barrier for electrons": "an error in a change of 1.63 eV, against a bar of 0.50 and 1.60 for predicting no change"}}, "known_limit": "Against 12 measured cases on GaN and SiC, ten of this method's conduction edges were within about 0.8 eV, as often high as low. MgO's was about 3 eV too low, and that of an oxide of Al and Ti 1.5 eV too high. So a change in the barrier for electrons between insulators was no better than predicting none.", "caveats": ["By our own rule, a cell is partly crystallised if its cations' strongest Bragg peak is over half a perfect crystal's. Glassy ones have 0.15 to 0.4 of it, and some lie between.", "The hybrid's gaps of these glasses can miss those of real films by about 2 eV either way. Silica's is 9.9 eV against a measured 8.9 (Afanas'ev and Stesmans, 2000), and MgO's barriers on GaN are 2.3 eV for holes and 0.1 for electrons, against a measured 1.2 and 2.8 (Supardan and colleagues, 2019)."], "against_photoemission": "This very pair wasn't compared. In the check's HfO₂ on GaN, the barrier for holes is 0.31 eV above the median of 2 series of measurements (whose values span 1.3 eV). This design may miss by another amount.", "quench_ps": 13.8, "partly_crystallised": true, "strongest_bragg_peak_of_the_cations": 0.613, "barriers_ev": {"electrons": 1.448, "holes": 1.308}, "r2scan_gap_at_one_k_point_ev": 2.178, "largest_force_left_ev_angstrom": 0.102, "structure_from_learned_potential": {"lattice_angstrom": [[9.567, 5.524, 0.0], [-9.567, 5.524, 0.0], [0.0, 0.0, 44.644]], "sites_fractional": [["Ga", 0.9991, 0.4946, 0.6294], ["Ga", 0.1683, 0.8271, 0.6301], ["Ga", 0.0004, 0.9997, 0.6316], ["Ga", 0.1716, 0.3299, 0.6301], ["Ga", 0.3339, 0.6625, 0.6284], ["Ga", 0.3248, 0.1551, 0.6267], ["Ga", 0.5008, 0.4948, 0.6254], ["Ga", 0.6647, 0.8229, 0.6286], ["Ga", 0.4988, 0.9976, 0.6282], ["Ga", 0.6696, 0.3306, 0.6289], ["Ga", 0.8359, 0.664, 0.6271], ["Ga", 0.8265, 0.1589, 0.6299], ["N", 0.1659, 0.6619, 0.6142], ["N", 0.3307, 0.9917, 0.6135], ["N", 0.1617, 0.1614, 0.6135], ["N", 0.3349, 0.4984, 0.6135], ["N", 0.5011, 0.8305, 0.6152], ["N", 0.4973, 0.3235, 0.6144], ["N", 0.668, 0.6617, 0.6127], ["N", 0.8306, 0.9937, 0.6151], ["N", 0.6651, 0.1622, 0.6135], ["N", 0.8356, 0.4974, 0.6139], ["N", 0.0042, 0.834, 0.616], ["N", 0.9989, 0.3259, 0.6165], ["Ga", 0.1664, 0.6664, 0.5707], ["Ga", 0.3328, 0.9984, 0.5701], ["Ga", 0.1651, 0.1658, 0.5704], ["Ga", 0.3329, 0.4997, 0.5701], ["Ga", 0.5004, 0.8332, 0.5708], ["Ga", 0.4999, 0.3313, 0.5703], ["Ga", 0.6672, 0.6668, 0.5696], ["Ga", 0.8334, 0.9994, 0.5712], ["Ga", 0.6668, 0.166, 0.5704], ["Ga", 0.8339, 0.4995, 0.5703], ["Ga", 0.0016, 0.8347, 0.5713], ["Ga", 0.9998, 0.332, 0.5716], ["N", 0.0, 0.5, 0.556], ["N", 0.1667, 0.8333, 0.556], ["N", 0.0, 0.0, 0.556], ["N", 0.1667, 0.3333, 0.556], ["N", 0.3333, 0.6667, 0.556], ["N", 0.3333, 0.1667, 0.556], ["N", 0.5, 0.5, 0.556], ["N", 0.6667, 0.8333, 0.556], ["N", 0.5, 0.0, 0.556], ["N", 0.6667, 0.3333, 0.556], ["N", 0.8333, 0.6667, 0.556], ["N", 0.8333, 0.1667, 0.556], ["Ga", 0.0, 0.5, 0.5121], ["Ga", 0.1667, 0.8333, 0.5121], ["Ga", 0.0, 0.0, 0.5121], ["Ga", 0.1667, 0.3333, 0.5121], ["Ga", 0.3333, 0.6667, 0.5121], ["Ga", 0.3333, 0.1667, 0.5121], ["Ga", 0.5, 0.5, 0.5121], ["Ga", 0.6667, 0.8333, 0.5121], ["Ga", 0.5, 0.0, 0.5121], ["Ga", 0.6667, 0.3333, 0.5121], ["Ga", 0.8333, 0.6667, 0.5121], ["Ga", 0.8333, 0.1667, 0.5121], ["N", 0.1667, 0.6667, 0.4978], ["N", 0.3333, 1.0, 0.4978], ["N", 0.1667, 0.1667, 0.4978], ["N", 0.3333, 0.5, 0.4978], ["N", 0.5, 0.8333, 0.4978], ["N", 0.5, 0.3333, 0.4978], ["N", 0.6667, 0.6667, 0.4978], ["N", 0.8333, 1.0, 0.4978], ["N", 0.6667, 0.1667, 0.4978], ["N", 0.8333, 0.5, 0.4978], ["N", 0.0, 0.8333, 0.4978], ["N", 1.0, 0.3333, 0.4978], ["Ga", 0.1667, 0.6667, 0.454], ["Ga", 0.3333, 1.0, 0.454], ["Ga", 0.1667, 0.1667, 0.454], ["Ga", 0.3333, 0.5, 0.454], ["Ga", 0.5, 0.8333, 0.454], ["Ga", 0.5, 0.3333, 0.454], ["Ga", 0.6667, 0.6667, 0.454], ["Ga", 0.8333, 1.0, 0.454], ["Ga", 0.6667, 0.1667, 0.454], ["Ga", 0.8333, 0.5, 0.454], ["Ga", 0.0, 0.8333, 0.454], ["Ga", 1.0, 0.3333, 0.454], ["N", 0.0, 0.5, 0.4396], ["N", 0.1667, 0.8333, 0.4396], ["N", 0.0, 0.0, 0.4396], ["N", 0.1667, 0.3333, 0.4396], ["N", 0.3333, 0.6667, 0.4396], ["N", 0.3333, 0.1667, 0.4396], ["N", 0.5, 0.5, 0.4396], ["N", 0.6667, 0.8333, 0.4396], ["N", 0.5, 0.0, 0.4396], ["N", 0.6667, 0.3333, 0.4396], ["N", 0.8333, 0.6667, 0.4396], ["N", 0.8333, 0.1667, 0.4396], ["Ga", 0.0, 0.5, 0.3958], ["Ga", 0.1667, 0.8333, 0.3958], ["Ga", 0.0, 0.0, 0.3958], ["Ga", 0.1667, 0.3333, 0.3958], ["Ga", 0.3333, 0.6667, 0.3958], ["Ga", 0.3333, 0.1667, 0.3958], ["Ga", 0.5, 0.5, 0.3958], ["Ga", 0.6667, 0.8333, 0.3958], ["Ga", 0.5, 0.0, 0.3958], ["Ga", 0.6667, 0.3333, 0.3958], ["Ga", 0.8333, 0.6667, 0.3958], ["Ga", 0.8333, 0.1667, 0.3958], ["N", 0.1667, 0.6667, 0.3814], ["N", 0.3333, 1.0, 0.3814], ["N", 0.1667, 0.1667, 0.3814], ["N", 0.3333, 0.5, 0.3814], ["N", 0.5, 0.8333, 0.3814], ["N", 0.5, 0.3333, 0.3814], ["N", 0.6667, 0.6667, 0.3814], ["N", 0.8333, 1.0, 0.3814], ["N", 0.6667, 0.1667, 0.3814], ["N", 0.8333, 0.5, 0.3814], ["N", 0.0, 0.8333, 0.3814], ["N", 1.0, 0.3333, 0.3814], ["H", 0.3333, 1.0, 0.3586], ["H", 0.1667, 0.1667, 0.3586], ["H", 0.3333, 0.5, 0.3586], ["H", 0.5, 0.8333, 0.3586], ["H", 0.6667, 0.6667, 0.3586], ["H", 0.6667, 0.1667, 0.3586], ["H", 0.8333, 0.5, 0.3586], ["H", 0.0, 0.8333, 0.3586], ["H", 1.0, 0.3333, 0.3586], ["Ga", 0.9977, 0.5037, 0.0024], ["Ga", 0.1652, 0.8359, 0.9996], ["Ga", 0.9979, 0.0024, 0.001], ["Ga", 0.1667, 0.3363, 0.0026], ["Ga", 0.3326, 0.6715, 0.0032], ["Ga", 0.3301, 0.1689, 0.0006], ["Ga", 0.4982, 0.5019, 0.0003], ["Ga", 0.6659, 0.8399, 0.0], ["Ga", 0.4984, 0.0041, 0.9997], ["Ga", 0.6655, 0.3361, 0.9999], ["Ga", 0.8288, 0.6697, 0.9984], ["Ga", 0.8308, 0.1727, 0.9987], ["N", 0.1633, 0.6711, 0.0154], ["N", 0.3309, 0.0017, 0.0141], ["N", 0.1636, 0.1684, 0.0151], ["N", 0.3339, 0.5035, 0.0155], ["N", 0.5003, 0.838, 0.0147], ["N", 0.4978, 0.3331, 0.0143], ["N", 0.6652, 0.6723, 0.014], ["N", 0.8332, 0.0069, 0.0139], ["N", 0.6653, 0.1709, 0.0146], ["N", 0.8309, 0.5054, 0.0142], ["N", 0.9968, 0.8334, 0.0138], ["N", 0.9977, 0.3354, 0.0148], ["Ga", 0.166, 0.6677, 0.0588], ["Ga", 0.3332, 1.0, 0.0579], ["Ga", 0.1664, 0.1665, 0.0586], ["Ga", 0.3341, 0.5004, 0.0588], ["Ga", 0.5009, 0.8346, 0.0584], ["Ga", 0.5, 0.333, 0.058], ["Ga", 0.667, 0.6677, 0.0578], ["Ga", 0.8334, 0.0013, 0.0579], ["Ga", 0.6668, 0.1673, 0.0579], ["Ga", 0.8326, 0.501, 0.0581], ["Ga", 0.9994, 0.8326, 0.0578], ["Ga", 0.999, 0.3328, 0.0584], ["N", 0.0, 0.5, 0.0725], ["N", 0.1667, 0.8333, 0.0725], ["N", 0.0, 0.0, 0.0725], ["N", 0.1667, 0.3333, 0.0725], ["N", 0.3333, 0.6667, 0.0725], ["N", 0.3333, 0.1667, 0.0725], ["N", 0.5, 0.5, 0.0725], ["N", 0.6667, 0.8333, 0.0725], ["N", 0.5, 0.0, 0.0725], ["N", 0.6667, 0.3333, 0.0725], ["N", 0.8333, 0.6667, 0.0725], ["N", 0.8333, 0.1667, 0.0725], ["Ga", 0.0, 0.5, 0.1164], ["Ga", 0.1667, 0.8333, 0.1164], ["Ga", 0.0, 0.0, 0.1164], ["Ga", 0.1667, 0.3333, 0.1164], ["Ga", 0.3333, 0.6667, 0.1164], ["Ga", 0.3333, 0.1667, 0.1164], ["Ga", 0.5, 0.5, 0.1164], ["Ga", 0.6667, 0.8333, 0.1164], ["Ga", 0.5, 0.0, 0.1164], ["Ga", 0.6667, 0.3333, 0.1164], ["Ga", 0.8333, 0.6667, 0.1164], ["Ga", 0.8333, 0.1667, 0.1164], ["N", 0.1667, 0.6667, 0.1307], ["N", 0.3333, 1.0, 0.1307], ["N", 0.1667, 0.1667, 0.1307], ["N", 0.3333, 0.5, 0.1307], ["N", 0.5, 0.8333, 0.1307], ["N", 0.5, 0.3333, 0.1307], ["N", 0.6667, 0.6667, 0.1307], ["N", 0.8333, 1.0, 0.1307], ["N", 0.6667, 0.1667, 0.1307], ["N", 0.8333, 0.5, 0.1307], ["N", 0.0, 0.8333, 0.1307], ["N", 1.0, 0.3333, 0.1307], ["Ga", 0.1667, 0.6667, 0.1745], ["Ga", 0.3333, 1.0, 0.1745], ["Ga", 0.1667, 0.1667, 0.1745], ["Ga", 0.3333, 0.5, 0.1745], ["Ga", 0.5, 0.8333, 0.1745], ["Ga", 0.5, 0.3333, 0.1745], ["Ga", 0.6667, 0.6667, 0.1745], ["Ga", 0.8333, 1.0, 0.1745], ["Ga", 0.6667, 0.1667, 0.1745], ["Ga", 0.8333, 0.5, 0.1745], ["Ga", 0.0, 0.8333, 0.1745], ["Ga", 1.0, 0.3333, 0.1745], ["N", 0.0, 0.5, 0.1889], ["N", 0.1667, 0.8333, 0.1889], ["N", 0.0, 0.0, 0.1889], ["N", 0.1667, 0.3333, 0.1889], ["N", 0.3333, 0.6667, 0.1889], ["N", 0.3333, 0.1667, 0.1889], ["N", 0.5, 0.5, 0.1889], ["N", 0.6667, 0.8333, 0.1889], ["N", 0.5, 0.0, 0.1889], ["N", 0.6667, 0.3333, 0.1889], ["N", 0.8333, 0.6667, 0.1889], ["N", 0.8333, 0.1667, 0.1889], ["Ga", 0.0, 0.5, 0.2327], ["Ga", 0.1667, 0.8333, 0.2327], ["Ga", 0.0, 0.0, 0.2327], ["Ga", 0.1667, 0.3333, 0.2327], ["Ga", 0.3333, 0.6667, 0.2327], ["Ga", 0.3333, 0.1667, 0.2327], ["Ga", 0.5, 0.5, 0.2327], ["Ga", 0.6667, 0.8333, 0.2327], ["Ga", 0.5, 0.0, 0.2327], ["Ga", 0.6667, 0.3333, 0.2327], ["Ga", 0.8333, 0.6667, 0.2327], ["Ga", 0.8333, 0.1667, 0.2327], ["N", 0.1667, 0.6667, 0.247], ["N", 0.3333, 1.0, 0.247], ["N", 0.1667, 0.1667, 0.247], ["N", 0.3333, 0.5, 0.247], ["N", 0.5, 0.8333, 0.247], ["N", 0.5, 0.3333, 0.247], ["N", 0.6667, 0.6667, 0.247], ["N", 0.8333, 1.0, 0.247], ["N", 0.6667, 0.1667, 0.247], ["N", 0.8333, 0.5, 0.247], ["N", 0.0, 0.8333, 0.247], ["N", 1.0, 0.3333, 0.247], ["H", 0.3333, 1.0, 0.2699], ["H", 0.1667, 0.1667, 0.2699], ["H", 0.3333, 0.5, 0.2699], ["H", 0.5, 0.8333, 0.2699], ["H", 0.6667, 0.6667, 0.2699], ["H", 0.6667, 0.1667, 0.2699], ["H", 0.8333, 0.5, 0.2699], ["H", 0.0, 0.8333, 0.2699], ["H", 1.0, 0.3333, 0.2699], ["O", 0.023, 0.5996, 0.7288], ["Ta", 0.4759, 0.8851, 0.7443], ["O", 0.3638, 0.5152, 0.8592], ["O", 0.8021, 0.9855, 0.9051], ["Hf", 0.4585, 0.4905, 0.8232], ["O", 0.7463, 0.9138, 0.7799], ["Hf", 0.1038, 0.0987, 0.7378], ["Ta", 0.8433, 0.3607, 0.9317], ["O", 0.1961, 0.8192, 0.673], ["O", 0.6596, 0.0541, 0.8376], ["O", 0.4862, 0.5063, 0.7205], ["Ta", 0.18, 0.6347, 0.694], ["O", 0.2864, 0.1489, 0.9601], ["O", 0.9933, 0.0356, 0.8421], ["O", 0.0021, 0.4936, 0.9603], ["O", 0.7084, 0.3265, 0.6682], ["Hf", 0.642, 0.4984, 0.9309], ["Hf", 0.8078, 0.5517, 0.8146], ["Hf", 0.6393, 0.1726, 0.6958], ["Ta", 0.9734, 0.0785, 0.8802], ["O", 0.2259, 0.5448, 0.7267], ["O", 0.9949, 0.9829, 0.9592], ["O", 0.2869, 0.054, 0.9018], ["O", 0.4704, 0.2219, 0.7001], ["Ta", 0.1799, 0.5076, 0.9416], ["O", 0.7731, 0.2651, 0.734], ["Hf", 0.0325, 0.4149, 0.8112], ["Hf", 0.3493, 0.4942, 0.7529], ["O", 0.4885, 0.3537, 0.903], ["O", 0.482, 0.0141, 0.6695], ["Hf", 0.8224, 0.8426, 0.932], ["O", 0.9135, 0.2156, 0.8687], ["O", 0.3749, 0.7836, 0.7809], ["Ta", 0.6798, 0.6226, 0.6934], ["Hf", 0.164, 0.6604, 0.7626], ["O", 0.6403, 0.5237, 0.8363], ["O", 0.0328, 0.5122, 0.6703], ["O", 0.9183, 0.0826, 0.7312], ["O", 0.7998, 0.4732, 0.909], ["O", 0.8064, 0.6763, 0.9562], ["O", 0.9074, 0.2368, 0.7902], ["O", 0.6665, 0.7899, 0.6706], ["O", 0.5221, 0.6063, 0.7842], ["O", 0.1014, 0.5246, 0.8493], ["Ta", 0.6919, 0.7443, 0.7634], ["O", 0.2255, 0.0299, 0.8362], ["O", 0.7304, 0.5274, 0.7209], ["O", 0.5125, 0.009, 0.9594], ["O", 0.1981, 0.5132, 0.7836], ["O", 0.3257, 0.3564, 0.7906], ["Hf", 0.7859, 0.1097, 0.7604], ["O", 0.5498, 0.1903, 0.8645], ["O", 0.232, 0.3384, 0.6681], ["O", 0.3327, 0.8434, 0.8386], ["O", 0.3644, 0.2882, 0.8431], ["O", 0.1617, 0.8565, 0.9572], ["O", 0.5334, 0.4889, 0.6665], ["O", 0.8143, 0.1915, 0.9574], ["Hf", 0.5058, 0.8792, 0.8175], ["O", 0.2741, 0.1078, 0.6669], ["Ta", 0.4025, 0.2088, 0.8768], ["O", 0.8249, 0.6594, 0.6683], ["O", 0.1607, 0.8214, 0.7861], ["O", 0.2489, 0.2936, 0.7314], ["O", 0.9725, 0.0074, 0.6723], ["O", 0.2993, 0.6659, 0.9629], ["Ta", 0.1677, 0.8443, 0.8264], ["O", 0.6531, 0.6749, 0.9077], ["O", 0.5145, 0.8574, 0.903], ["O", 0.9747, 0.5394, 0.7859], ["O", 0.2987, 0.5582, 0.9073], ["O", 0.7758, 0.1151, 0.6708], ["Hf", 0.6429, 0.0075, 0.9313], ["O", 0.7647, 0.7867, 0.7226], ["O", 0.4636, 0.0412, 0.7263], ["O", 0.5466, 0.7526, 0.8413], ["O", 0.7078, 0.4174, 0.7819], ["O", 0.0046, 0.9373, 0.9051], ["O", 0.8065, 0.6934, 0.7835], ["O", 0.1775, 0.984, 0.7219], ["Hf", 0.8018, 0.9687, 0.6928], ["O", 0.8223, 0.3748, 0.836], ["O", 0.6917, 0.8781, 0.9583], ["O", 0.0253, 0.4103, 0.9108], ["Hf", 0.3745, 0.3337, 0.6928], ["O", 0.6989, 0.3694, 0.9586], ["O", 0.1774, 0.3622, 0.9612], ["Hf", 0.8274, 0.4604, 0.7467], ["Hf", 0.1569, 0.4156, 0.8732], ["O", 0.5115, 0.4899, 0.9605], ["O", 0.5105, 0.7325, 0.7406], ["Hf", 0.1785, 0.1756, 0.8167], ["O", 0.146, 0.2261, 0.8915], ["O", 0.5849, 0.0144, 0.7778], ["O", 0.6574, 0.9916, 0.722], ["O", 0.2864, 0.7988, 0.726], ["O", 0.9866, 0.7122, 0.8372], ["O", 0.7207, 0.1964, 0.9054], ["O", 0.1287, 0.3159, 0.832], ["Hf", 0.4983, 0.6907, 0.8851], ["Ta", 0.1658, 0.0016, 0.9365], ["O", 0.098, 0.0727, 0.7799], ["Ta", 0.7398, 0.2146, 0.8596], ["Ta", 0.3184, 0.0027, 0.6953], ["O", 0.3264, 0.6601, 0.6698]]}, "structure_after_r2scan": {"lattice_angstrom": [[9.567, 5.524, 0.0], [-9.567, 5.524, 0.0], [0.0, 0.0, 44.644]], "sites_fractional": [["Ga", 0.0008, 0.4965, 0.6293], ["Ga", 0.1703, 0.8292, 0.6301], ["Ga", 0.0015, 0.0006, 0.6306], ["Ga", 0.173, 0.3307, 0.6299], ["Ga", 0.335, 0.6635, 0.6282], ["Ga", 0.3267, 0.1569, 0.6266], ["Ga", 0.5024, 0.4962, 0.6255], ["Ga", 0.6664, 0.8248, 0.6287], ["Ga", 0.5004, 0.9994, 0.6283], ["Ga", 0.6713, 0.3322, 0.6285], ["Ga", 0.8365, 0.6646, 0.6268], ["Ga", 0.8282, 0.1603, 0.6296], ["N", 0.1677, 0.6638, 0.6142], ["N", 0.3323, 0.9932, 0.6135], ["N", 0.1638, 0.1628, 0.6133], ["N", 0.3363, 0.4994, 0.6135], ["N", 0.5025, 0.832, 0.6153], ["N", 0.4989, 0.3253, 0.6143], ["N", 0.669, 0.6633, 0.6127], ["N", 0.8315, 0.9949, 0.6148], ["N", 0.6664, 0.1633, 0.6134], ["N", 0.8374, 0.4989, 0.6137], ["N", 0.0054, 0.8344, 0.6158], ["N", 0.0007, 0.3278, 0.6165], ["Ga", 0.1666, 0.6667, 0.5707], ["Ga", 0.333, 0.9986, 0.5702], ["Ga", 0.1655, 0.1661, 0.5703], ["Ga", 0.333, 0.4998, 0.5702], ["Ga", 0.5006, 0.8335, 0.5709], ["Ga", 0.5001, 0.3316, 0.5703], ["Ga", 0.6672, 0.667, 0.5696], ["Ga", 0.8333, 0.9996, 0.5711], ["Ga", 0.6668, 0.1661, 0.5703], ["Ga", 0.8342, 0.4998, 0.5703], ["Ga", 0.0017, 0.8347, 0.5712], ["Ga", 0.0001, 0.3323, 0.5716], ["N", 0.0, 0.5, 0.556], ["N", 0.1667, 0.8333, 0.556], ["N", 0.0, 0.0, 0.556], ["N", 0.1667, 0.3333, 0.556], ["N", 0.3333, 0.6667, 0.556], ["N", 0.3333, 0.1667, 0.556], ["N", 0.5, 0.5, 0.556], ["N", 0.6667, 0.8333, 0.556], ["N", 0.5, 0.0, 0.556], ["N", 0.6667, 0.3333, 0.556], ["N", 0.8333, 0.6667, 0.556], ["N", 0.8333, 0.1667, 0.556], ["Ga", 0.0, 0.5, 0.5121], ["Ga", 0.1667, 0.8333, 0.5121], ["Ga", 0.0, 0.0, 0.5121], ["Ga", 0.1667, 0.3333, 0.5121], ["Ga", 0.3333, 0.6667, 0.5121], ["Ga", 0.3333, 0.1667, 0.5121], ["Ga", 0.5, 0.5, 0.5121], ["Ga", 0.6667, 0.8333, 0.5121], ["Ga", 0.5, 0.0, 0.5121], ["Ga", 0.6667, 0.3333, 0.5121], ["Ga", 0.8333, 0.6667, 0.5121], ["Ga", 0.8333, 0.1667, 0.5121], ["N", 0.1667, 0.6667, 0.4978], ["N", 0.3333, 1.0, 0.4978], ["N", 0.1667, 0.1667, 0.4978], ["N", 0.3333, 0.5, 0.4978], ["N", 0.5, 0.8333, 0.4978], ["N", 0.5, 0.3333, 0.4978], ["N", 0.6667, 0.6667, 0.4978], ["N", 0.8333, 1.0, 0.4978], ["N", 0.6667, 0.1667, 0.4978], ["N", 0.8333, 0.5, 0.4978], ["N", 0.0, 0.8333, 0.4978], ["N", 1.0, 0.3333, 0.4978], ["Ga", 0.1667, 0.6667, 0.454], ["Ga", 0.3333, 1.0, 0.454], ["Ga", 0.1667, 0.1667, 0.454], ["Ga", 0.3333, 0.5, 0.454], ["Ga", 0.5, 0.8333, 0.454], ["Ga", 0.5, 0.3333, 0.454], ["Ga", 0.6667, 0.6667, 0.454], ["Ga", 0.8333, 1.0, 0.454], ["Ga", 0.6667, 0.1667, 0.454], ["Ga", 0.8333, 0.5, 0.454], ["Ga", 0.0, 0.8333, 0.454], ["Ga", 1.0, 0.3333, 0.454], ["N", 0.0, 0.5, 0.4396], ["N", 0.1667, 0.8333, 0.4396], ["N", 0.0, 0.0, 0.4396], ["N", 0.1667, 0.3333, 0.4396], ["N", 0.3333, 0.6667, 0.4396], ["N", 0.3333, 0.1667, 0.4396], ["N", 0.5, 0.5, 0.4396], ["N", 0.6667, 0.8333, 0.4396], ["N", 0.5, 0.0, 0.4396], ["N", 0.6667, 0.3333, 0.4396], ["N", 0.8333, 0.6667, 0.4396], ["N", 0.8333, 0.1667, 0.4396], ["Ga", 0.0, 0.5, 0.3958], ["Ga", 0.1667, 0.8333, 0.3958], ["Ga", 0.0, 0.0, 0.3958], ["Ga", 0.1667, 0.3333, 0.3958], ["Ga", 0.3333, 0.6667, 0.3958], ["Ga", 0.3333, 0.1667, 0.3958], ["Ga", 0.5, 0.5, 0.3958], ["Ga", 0.6667, 0.8333, 0.3958], ["Ga", 0.5, 0.0, 0.3958], ["Ga", 0.6667, 0.3333, 0.3958], ["Ga", 0.8333, 0.6667, 0.3958], ["Ga", 0.8333, 0.1667, 0.3958], ["N", 0.1667, 0.6667, 0.3814], ["N", 0.3333, 1.0, 0.3814], ["N", 0.1667, 0.1667, 0.3814], ["N", 0.3333, 0.5, 0.3814], ["N", 0.5, 0.8333, 0.3814], ["N", 0.5, 0.3333, 0.3814], ["N", 0.6667, 0.6667, 0.3814], ["N", 0.8333, 1.0, 0.3814], ["N", 0.6667, 0.1667, 0.3814], ["N", 0.8333, 0.5, 0.3814], ["N", 0.0, 0.8333, 0.3814], ["N", 1.0, 0.3333, 0.3814], ["H", 0.3333, 1.0, 0.3586], ["H", 0.1667, 0.1667, 0.3586], ["H", 0.3333, 0.5, 0.3586], ["H", 0.5, 0.8333, 0.3586], ["H", 0.6667, 0.6667, 0.3586], ["H", 0.6667, 0.1667, 0.3586], ["H", 0.8333, 0.5, 0.3586], ["H", 0.0, 0.8333, 0.3586], ["H", 1.0, 0.3333, 0.3586], ["Ga", 0.9984, 0.5039, 0.0022], ["Ga", 0.1663, 0.8361, 0.9992], ["Ga", 0.9991, 0.0025, 0.0005], ["Ga", 0.1678, 0.3368, 0.0022], ["Ga", 0.3335, 0.6717, 0.003], ["Ga", 0.3309, 0.1689, 0.0002], ["Ga", 0.4992, 0.5018, 0.9998], ["Ga", 0.6671, 0.8399, 0.9995], ["Ga", 0.4997, 0.0042, 0.999], ["Ga", 0.6663, 0.336, 0.9996], ["Ga", 0.8299, 0.6698, 0.9979], ["Ga", 0.8318, 0.1728, 0.9985], ["N", 0.1643, 0.6714, 0.0152], ["N", 0.3322, 0.0018, 0.0138], ["N", 0.1646, 0.1688, 0.0148], ["N", 0.3351, 0.5038, 0.0153], ["N", 0.5017, 0.8384, 0.0144], ["N", 0.4989, 0.3333, 0.014], ["N", 0.6663, 0.6723, 0.0137], ["N", 0.8344, 0.007, 0.0137], ["N", 0.6663, 0.1709, 0.0143], ["N", 0.8316, 0.5054, 0.014], ["N", 0.998, 0.8337, 0.0136], ["N", 0.9988, 0.3359, 0.0147], ["Ga", 0.166, 0.6678, 0.0587], ["Ga", 0.3334, 0.0, 0.0577], ["Ga", 0.1663, 0.1666, 0.0584], ["Ga", 0.3342, 0.5004, 0.0586], ["Ga", 0.5011, 0.8347, 0.0581], ["Ga", 0.5, 0.3331, 0.0578], ["Ga", 0.667, 0.6677, 0.0576], ["Ga", 0.8335, 0.0014, 0.0577], ["Ga", 0.6667, 0.1673, 0.0578], ["Ga", 0.8326, 0.5011, 0.0579], ["Ga", 0.9994, 0.8326, 0.0576], ["Ga", 0.9991, 0.3328, 0.0583], ["N", 0.0, 0.5, 0.0725], ["N", 0.1667, 0.8333, 0.0725], ["N", 0.0, 0.0, 0.0725], ["N", 0.1667, 0.3333, 0.0725], ["N", 0.3333, 0.6667, 0.0725], ["N", 0.3333, 0.1667, 0.0725], ["N", 0.5, 0.5, 0.0725], ["N", 0.6667, 0.8333, 0.0725], ["N", 0.5, 0.0, 0.0725], ["N", 0.6667, 0.3333, 0.0725], ["N", 0.8333, 0.6667, 0.0725], ["N", 0.8333, 0.1667, 0.0725], ["Ga", 0.0, 0.5, 0.1164], ["Ga", 0.1667, 0.8333, 0.1164], ["Ga", 0.0, 0.0, 0.1164], ["Ga", 0.1667, 0.3333, 0.1164], ["Ga", 0.3333, 0.6667, 0.1164], ["Ga", 0.3333, 0.1667, 0.1164], ["Ga", 0.5, 0.5, 0.1164], ["Ga", 0.6667, 0.8333, 0.1164], ["Ga", 0.5, 0.0, 0.1164], ["Ga", 0.6667, 0.3333, 0.1164], ["Ga", 0.8333, 0.6667, 0.1164], ["Ga", 0.8333, 0.1667, 0.1164], ["N", 0.1667, 0.6667, 0.1307], ["N", 0.3333, 1.0, 0.1307], ["N", 0.1667, 0.1667, 0.1307], ["N", 0.3333, 0.5, 0.1307], ["N", 0.5, 0.8333, 0.1307], ["N", 0.5, 0.3333, 0.1307], ["N", 0.6667, 0.6667, 0.1307], ["N", 0.8333, 1.0, 0.1307], ["N", 0.6667, 0.1667, 0.1307], ["N", 0.8333, 0.5, 0.1307], ["N", 0.0, 0.8333, 0.1307], ["N", 1.0, 0.3333, 0.1307], ["Ga", 0.1667, 0.6667, 0.1745], ["Ga", 0.3333, 1.0, 0.1745], ["Ga", 0.1667, 0.1667, 0.1745], ["Ga", 0.3333, 0.5, 0.1745], ["Ga", 0.5, 0.8333, 0.1745], ["Ga", 0.5, 0.3333, 0.1745], ["Ga", 0.6667, 0.6667, 0.1745], ["Ga", 0.8333, 1.0, 0.1745], ["Ga", 0.6667, 0.1667, 0.1745], ["Ga", 0.8333, 0.5, 0.1745], ["Ga", 0.0, 0.8333, 0.1745], ["Ga", 1.0, 0.3333, 0.1745], ["N", 0.0, 0.5, 0.1889], ["N", 0.1667, 0.8333, 0.1889], ["N", 0.0, 0.0, 0.1889], ["N", 0.1667, 0.3333, 0.1889], ["N", 0.3333, 0.6667, 0.1889], ["N", 0.3333, 0.1667, 0.1889], ["N", 0.5, 0.5, 0.1889], ["N", 0.6667, 0.8333, 0.1889], ["N", 0.5, 0.0, 0.1889], ["N", 0.6667, 0.3333, 0.1889], ["N", 0.8333, 0.6667, 0.1889], ["N", 0.8333, 0.1667, 0.1889], ["Ga", 0.0, 0.5, 0.2327], ["Ga", 0.1667, 0.8333, 0.2327], ["Ga", 0.0, 0.0, 0.2327], ["Ga", 0.1667, 0.3333, 0.2327], ["Ga", 0.3333, 0.6667, 0.2327], ["Ga", 0.3333, 0.1667, 0.2327], ["Ga", 0.5, 0.5, 0.2327], ["Ga", 0.6667, 0.8333, 0.2327], ["Ga", 0.5, 0.0, 0.2327], ["Ga", 0.6667, 0.3333, 0.2327], ["Ga", 0.8333, 0.6667, 0.2327], ["Ga", 0.8333, 0.1667, 0.2327], ["N", 0.1667, 0.6667, 0.247], ["N", 0.3333, 1.0, 0.247], ["N", 0.1667, 0.1667, 0.247], ["N", 0.3333, 0.5, 0.247], ["N", 0.5, 0.8333, 0.247], ["N", 0.5, 0.3333, 0.247], ["N", 0.6667, 0.6667, 0.247], ["N", 0.8333, 1.0, 0.247], ["N", 0.6667, 0.1667, 0.247], ["N", 0.8333, 0.5, 0.247], ["N", 0.0, 0.8333, 0.247], ["N", 1.0, 0.3333, 0.247], ["H", 0.3333, 1.0, 0.2699], ["H", 0.1667, 0.1667, 0.2699], ["H", 0.3333, 0.5, 0.2699], ["H", 0.5, 0.8333, 0.2699], ["H", 0.6667, 0.6667, 0.2699], ["H", 0.6667, 0.1667, 0.2699], ["H", 0.8333, 0.5, 0.2699], ["H", 0.0, 0.8333, 0.2699], ["H", 1.0, 0.3333, 0.2699], ["O", 0.0321, 0.608, 0.7286], ["Ta", 0.4844, 0.8918, 0.7437], ["O", 0.3666, 0.5137, 0.8601], ["O", 0.8054, 0.9837, 0.9046], ["Hf", 0.4698, 0.504, 0.8237], ["O", 0.7561, 0.921, 0.7796], ["Hf", 0.1123, 0.1076, 0.7393], ["Ta", 0.8444, 0.36, 0.9315], ["O", 0.2013, 0.8252, 0.6728], ["O", 0.6674, 0.0525, 0.837], ["O", 0.4923, 0.5116, 0.7204], ["Ta", 0.185, 0.6439, 0.6937], ["O", 0.289, 0.1484, 0.9597], ["O", 0.004, 0.0373, 0.8419], ["O", 0.0029, 0.495, 0.9601], ["O", 0.7121, 0.3301, 0.6675], ["Hf", 0.6414, 0.495, 0.9305], ["Hf", 0.8167, 0.557, 0.8144], ["Hf", 0.6466, 0.1788, 0.6957], ["Ta", 0.9786, 0.077, 0.8798], ["O", 0.2372, 0.5596, 0.7274], ["O", 0.9975, 0.9824, 0.9587], ["O", 0.2901, 0.052, 0.9017], ["O", 0.477, 0.228, 0.6998], ["Ta", 0.1798, 0.5083, 0.9418], ["O", 0.7822, 0.2738, 0.7334], ["Hf", 0.04, 0.42, 0.8111], ["Hf", 0.3577, 0.5022, 0.7531], ["O", 0.493, 0.349, 0.9024], ["O", 0.4869, 0.018, 0.6696], ["Hf", 0.8249, 0.8411, 0.9315], ["O", 0.9187, 0.2145, 0.868], ["O", 0.384, 0.7865, 0.7799], ["Ta", 0.682, 0.6281, 0.6936], ["Hf", 0.1725, 0.6672, 0.7627], ["O", 0.6512, 0.5333, 0.8357], ["O", 0.038, 0.5206, 0.67], ["O", 0.9267, 0.0887, 0.7313], ["O", 0.8019, 0.4724, 0.9086], ["O", 0.8078, 0.6748, 0.9558], ["O", 0.9176, 0.244, 0.7891], ["O", 0.6709, 0.7955, 0.6708], ["O", 0.531, 0.6159, 0.7838], ["O", 0.1063, 0.5256, 0.8497], ["Ta", 0.702, 0.7516, 0.7633], ["O", 0.2441, 0.0418, 0.838], ["O", 0.7385, 0.5363, 0.7211], ["O", 0.5154, 0.0081, 0.9588], ["O", 0.2053, 0.5192, 0.7836], ["O", 0.3365, 0.3671, 0.7911], ["Hf", 0.7931, 0.1178, 0.7598], ["O", 0.5553, 0.1892, 0.8634], ["O", 0.2346, 0.3401, 0.6679], ["O", 0.3415, 0.8446, 0.8373], ["O", 0.3797, 0.2995, 0.843], ["O", 0.1633, 0.8539, 0.9569], ["O", 0.5344, 0.4928, 0.6665], ["O", 0.8166, 0.1908, 0.9571], ["Hf", 0.5143, 0.8786, 0.8166], ["O", 0.2827, 0.1143, 0.6669], ["Ta", 0.4057, 0.2045, 0.8756], ["O", 0.8231, 0.6602, 0.6678], ["O", 0.1763, 0.8331, 0.7865], ["O", 0.2545, 0.302, 0.7317], ["O", 0.9745, 0.0089, 0.671], ["O", 0.3014, 0.6666, 0.9627], ["Ta", 0.1795, 0.8538, 0.8268], ["O", 0.6538, 0.6726, 0.9074], ["O", 0.5192, 0.8604, 0.9017], ["O", 0.9842, 0.5469, 0.7856], ["O", 0.2991, 0.5618, 0.9073], ["O", 0.781, 0.119, 0.6704], ["Hf", 0.6467, 0.007, 0.9307], ["O", 0.7741, 0.7947, 0.7225], ["O", 0.4745, 0.052, 0.7266], ["O", 0.5462, 0.7441, 0.8406], ["O", 0.7175, 0.4227, 0.7818], ["O", 0.0074, 0.9348, 0.9049], ["O", 0.8165, 0.6982, 0.7828], ["O", 0.186, 0.9971, 0.7218], ["Hf", 0.81, 0.9751, 0.6929], ["O", 0.8276, 0.3747, 0.8354], ["O", 0.6944, 0.8776, 0.9579], ["O", 0.0259, 0.408, 0.911], ["Hf", 0.3771, 0.3372, 0.6927], ["O", 0.6981, 0.3668, 0.9583], ["O", 0.1778, 0.3623, 0.9609], ["Hf", 0.836, 0.4685, 0.7465], ["Hf", 0.1598, 0.4155, 0.8734], ["O", 0.5111, 0.4887, 0.9598], ["O", 0.5234, 0.7431, 0.7396], ["Hf", 0.1938, 0.1863, 0.8177], ["O", 0.1519, 0.2248, 0.8906], ["O", 0.5927, 0.0189, 0.7775], ["O", 0.6652, 0.0008, 0.7213], ["O", 0.2953, 0.8113, 0.7251], ["O", 0.9992, 0.718, 0.8365], ["O", 0.7259, 0.1964, 0.9049], ["O", 0.1339, 0.3192, 0.8316], ["Hf", 0.4983, 0.6888, 0.8855], ["Ta", 0.1691, 1.0, 0.9363], ["O", 0.1148, 0.0812, 0.781], ["Ta", 0.7451, 0.2138, 0.8589], ["Ta", 0.3276, 0.0108, 0.6959], ["O", 0.3293, 0.6632, 0.6696]]}, "definitions": "The barrier for holes is the channel's valence edge less the insulator's, and that for electrons is the insulator's conduction edge less the channel's. By our own rule, the glass's valence edge passes over one filled level for every 20 anions, which in oxides usually puts it 0.2 to 0.7 eV under the highest, and with nitrogen can put it further. Its conduction edge passes over up to as many empty levels that are spread over fewer than ten atoms.", "run_times": ["r²SCAN and HSE06 on the channel's crystal (4 atoms): 11 s on 16 vCPUs (Intel Xeon).", "melt, quench and vibrations of the glass with PET-MAD, 6 runs (96 atoms): 2,324 to 2,488 s each on 4 vCPUs (AMD EPYC).", "r²SCAN relaxation of the glass in the DFT code, 6 runs (96 atoms): 133 to 468 s each on 16 vCPUs (AMD EPYC, Intel Xeon).", "levels of the glass in the DFT code, once with HSE06 and twice with dielectric-dependent PBE0, 6 runs (96 atoms): 323 to 641 s each on 16 vCPUs (AMD EPYC, Intel Xeon).", "melt and quench of the insulator on the channel with PET-MAD, 10 runs (273 atoms): 571 to 1,569 s each on 16 vCPUs (AMD EPYC, Intel Xeon).", "r²SCAN relaxation of the stack in the DFT code, 10 runs (363 atoms): 396 to 597 s each on 16 vCPUs (AMD EPYC, Intel Xeon)."]}